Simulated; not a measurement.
{"formula": "GdBi2O4I", "space_group": "P4/mmm", "property": "electric field gradients and quadrupole couplings", "method": {"name": "r²SCAN", "program": "dft", "known_error": "In our tests on 74 crystals, none a known magnet or with a U, 83 quadrupole couplings lay typically 10% from the measured ones, but small ones can be far off, and in four salts with nearly degenerate d orbitals Fe's Mössbauer splittings were mostly 1.6 to 3 times too large."}, "notes": ["The gradients are for atoms at rest. Vzz is the tensor's principal value of largest size. A coupling is the size of eQVzz/h, for the isotope's tabulated quadrupole moment Q (Stone, IAEA, INDC(NDS)-0833, 2021, and for Bi arXiv:2503.19488). The gradients are calculated with harder PAW data than usual, which can change the gradients at elements other than Bi by about a tenth.", "Spin–orbit coupling is left out, which can move the gradients at and beside Gd, Bi and I. In our tests it moved some heavy elements' by next to nothing, and Bi's in Bi₂Se₃ by over half.", "The gradient at Gd is less sure than the known error says: in our tests on three metals, Gd's was 0.4 to 1.6 times the measured one.", "The gradients are those of the magnetic state, whose order, uneven filling of the orbitals or slight distortion can give a site a gradient or an asymmetry that the structure's symmetry forbids. Where it makes a site's atoms differ, the largest is given. An NQR line leaves out the hyperfine field of that order, which would split it.", "The remaining notes are on the crystal's structure and ground state.", "The gap in r²SCAN is typically 20 to 30% too narrow, by our tests.", "With spin–orbit coupling a gap in r²SCAN is usually too narrow, so it needn't be nearer the real one than the gap without.", "r²SCAN can choose the wrong magnetic order, or give one to a crystal that really has none."], "caution": "Some of these results are doubtful; see the notes after them.", "values": {"sites": {"Gd": {"Vzz_1e21_V_per_m2": -4.99, "asymmetry": 0.0, "isotope": "155Gd", "quadrupole_coupling_size_MHz": 153, "highest_NQR_line_MHz": 76.7}, "Bi": {"Vzz_1e21_V_per_m2": -19.3, "asymmetry": 0.0, "Vzz_axis": "along c", "isotope": "209Bi", "quadrupole_coupling_size_MHz": 197, "highest_NQR_line_MHz": 32.8}, "O": {"Vzz_1e21_V_per_m2": 6.86, "asymmetry": 0.81, "isotope": "17O", "quadrupole_coupling_size_MHz": 4.25, "highest_NQR_line_MHz": 1.16}, "I": {"Vzz_1e21_V_per_m2": 12.2, "asymmetry": 0.0, "isotope": "127I", "quadrupole_coupling_size_MHz": 203, "highest_NQR_line_MHz": 60.9}}}, "structure": {"cell": {"a": 3.936, "c": 9.703}, "sites": [["Gd", "1a", 0, 0, 0], ["Bi", "2h", 0.5, 0.5, 0.256], ["O", "4i", 0, 0.5, 0.1448], ["I", "1b", 0, 0, 0.5]], "relaxed_in": "r²SCAN", "starting_structure": "a measured one from the Crystallography Open Database"}, "ground_state": {"method": "r²SCAN", "program": "dft", "energy_above_hull_meV_per_atom": 0, "magnetic_order": "antiferromagnetic"}, "notes_on_the_results": {"notes": ["By Löwdin's projections, Bi's p orbital along the axis of Vzz holds 0.68 electrons, and the two across it 0.55 each on average. These counts move charge from anions to cations, so they compare only between sites with like neighbours, and to about 0.03 electron. In our tests an imbalance of under 0.2 electron followed the gradient poorly.", "Where the asymmetry is near 1, Vzz's sign and axis say little."]}, "run_times": {"this_property": ["r²SCAN single point with electric field gradients (16 atoms, 128 k-points, spin-polarised, 800 eV cutoff): 3.5 min on 4 vCPUs (AMD EPYC).", "r²SCAN single point (16 atoms, 128 k-points, spin-polarised): 75 s on 4 vCPUs (AMD EPYC).", "Together these used 19 vCPU-minutes."]}}